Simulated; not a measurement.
{"formula": "Y3CBi", "space_group": "Pm-3m", "property": "electric field gradients and quadrupole couplings", "method": {"name": "r²SCAN", "program": "dft", "known_error": "In our tests on 74 crystals, 83 quadrupole couplings of various elements lay typically 10% from the measured ones, and within 25% four times in five, though small ones can be far off."}, "notes": ["The gradients are for atoms at rest. Vzz is the tensor's principal value of largest size.", "Spin–orbit coupling is left out, which can move the gradients at and beside Bi. In our tests it moved some heavy elements' by next to nothing, and Bi's in Bi₂Se₃ by over half."], "structure": {"cell": {"a": 4.916}, "sites": [["Y", "3c", 0, 0.5, 0.5], ["C", "1b", 0.5, 0.5, 0.5], ["Bi", "1a", 0, 0, 0]], "relaxed_in": "r²SCAN", "starting_structure": "a calculated one from the Open Quantum Materials Database"}, "values": {"sites": {"Y": {"Vzz_1e21_V_per_m2": -25.7, "asymmetry": 0.0, "Vzz_axis": "along ⟨100⟩ (towards a neighbouring C)"}, "C": {"Vzz_1e21_V_per_m2": 0.0}, "Bi": {"Vzz_1e21_V_per_m2": 0.0}}}, "ground_state": {"method": "r²SCAN", "program": "dft", "energy_above_hull_meV_per_atom": 22, "magnetic_order": "none"}, "notes_on_the_results": {"notes": ["Among the atoms of Y, Vzz lies along 3 different directions.", "The remaining notes are on the crystal's structure and ground state.", "The crystal lies 22 meV per atom above another structure of this formula, one from OQMD in space group Cmmm."]}, "run_times": {"this_property": ["r²SCAN single point with electric field gradients, 2 runs (5 atoms): 7 s (1,458 k-points) and 11 s (3,456 k-points) on 4 vCPUs (AMD EPYC)."]}}